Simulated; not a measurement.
{"formula": "Sr4Al6PoO12", "space_group": "I-43m", "property": "Bader charges", "method": {"name": "r²SCAN, with Bader's analysis of the density", "program": "our DFT code", "known_error": "In our tests on over 100 crystals, our DFT code's and VASP's mean charges of an element differed by 0.01 e in the median, and by about 0.3 e at most, in perchlorates, where our DFT code's match a calculation with all the electrons."}, "notes": ["A Bader charge is not an oxidation state: in a salt it's usually smaller, and in an alloy it also counts how the atoms share the space.", "Our own script averages the atoms' charges, and gives any maximum of the density on a bond between two like atoms of a non-metal or metalloid to those atoms.", "The values leave out spin–orbit coupling.", "The remaining notes are on the crystal's structure and ground state.", "Nearly all the compounds of Po from which the hull is built are copies of like elements' compounds, so a missing competing phase is likelier than usual.", "Without spin–orbit coupling, the gap in r²SCAN of a compound of Pb, Bi or Po can be far wider than the real one, as it is in PbTe and Bi₂Te₃.", "With spin–orbit coupling a gap in r²SCAN is usually too narrow, so it needn't be nearer the real one than the gap without."], "structure": {"cell": {"a": 9.418}, "sites": [["Sr", "8c", 0.2143, 0.2143, 0.2143], ["Al", "12d", 0.25, 0.5, 0], ["Po", "2a", 0, 0, 0], ["O", "24g", 0.1575, 0.1575, 0.4708]], "relaxed_in": "r²SCAN", "starting_structure": "a guess, made by putting other elements into another crystal's structure, with its cell estimated from like compounds, by learned potentials and a fit to DFT's volumes"}, "values": {"mean_charges_e": {"Sr": 1.63, "Al": 2.57, "Po": -1.47, "O": -1.7}, "mean_basin_volumes_Å3": {"Sr": 19.9, "Al": 3.5, "Po": 80.1, "O": 19.8}}, "ground_state": {"method": "r²SCAN", "program": "our DFT code", "energy_above_hull_meV_per_atom": 0, "magnetic_order": "none"}, "run_times": {"this_property": ["Our DFT code, r²SCAN single point with Bader charges (23 atoms, 5×5×5 k-mesh): 22 s on 4 vCPUs (Intel Xeon)."]}}